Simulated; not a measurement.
{"formula": "Ca2MnCl6", "space_group": "Pnnm", "property": "relaxed structure and formation energy", "method": {"name": "r²SCAN+U+rVV10 (U = 1.7 eV on Mn)", "program": "dft", "known_error": "On oxides and halides with a U in our tests, it missed measured formation enthalpies by 0.03 eV per atom and volumes by 2% on average. Its competing phases and elements may have used any of our builds. Put on one zero, their energies agreed within 0.13 meV per atom in nine of ten, but about one magnetic run in fifty ended in another state."}, "notes": ["A learned potential took the relaxation's first steps, and DFT finished it. No distortion of lower symmetry was looked for, except any that an order of spins or orbitals brings, so the crystal may be unstable against one.", "The hull is built from a list of measured and predicted phases of these elements, in the same method. Most of those were relaxed by a learned potential and then loosely by DFT, which in a few left the potential's cell as it was.", "The energies of the metals with a U, and of O₂, F₂ and Cl₂, each have a shift that is fitted to measured formation enthalpies.", "A label such as Cl1 counts that element's sites, in the structure's order.", "The formation energy is relative to fcc Ca, Mn's fitted energy and Cl₂'s fitted energy.", "In our tests on five chlorides and bromides, the gap in r²SCAN with a U was up to 1.5 eV too narrow.", "r²SCAN+U+rVV10 can choose the wrong magnetic order, or give one to a crystal that really has none."], "caution": "Some of these results are doubtful; see the notes after them.", "values": {"formation_energy_eV_per_atom": -2.352, "energy_above_hull_meV_per_atom": 16, "band_gap_eV": 4.65, "gap_is_direct": false, "least_direct_gap_eV": 5.12, "density_g_per_cm3": 2.45, "volume_Å3_per_atom": 26.22, "magnetic_order": "ferromagnetic", "kind_of_order_is_decided_in_this_method": false, "net_moment_μB_per_formula_unit": 5.0, "dimensions_of_bonding": 3, "is_polar": false, "nearest_neighbours_Å": {"Mn–Cl": 2.54, "Ca–Cl": 2.71}, "neighbours": {"Ca": "6 Cl (2 at 2.71, 2 at 2.72 and 2 at 2.75 Å) [CaCl₆ octahedron, angles 80 to 95°]", "Mn": "6 Cl (2 at 2.54 and 4 at 2.55 Å) [MnCl₆ octahedron]", "Cl1": "1 Mn at 2.54 Å and 2 Ca at 2.75 Å", "Cl2": "1 Mn at 2.55 Å and 2 Ca at 2.71 and 2.72 Å"}, "shortest_distances_of_other_pairs_Å": {"Ca–Mn": 3.93}, "lowest_mixture_of_other_formulas": [{"formula": "CaCl2", "space_group": "Pbca", "share_of_atoms": 0.667, "formation_energy_eV_per_atom": -2.734, "structure_is_by_analogy": true}, {"formula": "MnCl2", "space_group": "R-3m", "share_of_atoms": 0.333, "formation_energy_eV_per_atom": -1.635, "structure_is_from": "the Materials Project"}], "energy_above_that_mixture_meV_per_atom": 16}, "structure": {"cell": {"a": 6.133, "b": 6.725, "c": 11.442}, "sites": [["Ca", "4e", 0, 0, 0.1781], ["Mn", "2c", 0, 0.5, 0], ["Cl", "4g", 0.2253, 0.1837, 0], ["Cl", "8h", 0.2383, 0.661, 0.1566]], "relaxed_in": "r²SCAN+U+rVV10 (U = 1.7 eV on Mn)", "before_relaxation": {"source": "a guess, made by putting other elements into another crystal's structure, and relaxing or resizing it with learned potentials", "space_group": "P2_1/c", "cell": {"a": 6.756, "b": 6.412, "c": 13.285, "beta": 120.2}, "sites": [["Ca", "4e", 0.3183, 0.0033, 0.817], ["Mn", "2a", 0, 0, 0], ["Cl", "4e", 0.002, 0.2257, 0.1597], ["Cl", "4e", 0.3149, 0.2073, 0.0017], ["Cl", "4e", 0.3145, 0.7336, 0.6568]]}}, "notes_on_the_results": {"notes": ["The lowest orders that were compared lie within 1 meV per magnetic atom of each other, so in this method the crystal would order only below about 10 K, if at all, unless other pairs of spins couple more strongly.", "The crystal's relaxation began in space group P2_1/c with 18 atoms in the primitive cell, and ended within 0.03 Å of the higher symmetry of space group Pnnm.", "Through its 6 Cl, Ca shares edges with 1 Ca and 2 Mn, and corners with 4 Ca (Ca–Cl–Ca 126°) and 2 Mn. Through its 6 Cl, Mn shares edges with 4 Ca, and corners with 4 Ca.", "The CaCl₂ in the mixture lies 10 meV per atom below a measured form, which is in space group Pnnm (COD 1011280).", "No other structure of this formula was found to lie lower.", "The magnetic order is undecided, since the lowest states are too close to rank with confidence.", "The gap depends on the order: in r²SCAN+U+rVV10 and on the same k-points, another state, with opposed spins and no net moment, has a gap that is 0.10 eV wider.", "Occupations of the d shells' natural orbitals, out of 1 for each spin, with U = 1.7 eV on Mn: Mn, majority 1.00 × 4, 0.99 and minority 0.10, 0.09, 0.02 × 3.", "The band gap runs from the top of the valence bands at a point near k = (0.3, 0.13, 0.5) in the majority spin to the bottom of the conduction bands at Γ in the other. The least direct gap within one spin lies at Γ. Here k is in the reciprocal axes of the conventional cell."]}, "run_times": {"relaxation_and_ground_state": ["The learned potential PET-OMat, first guess at the structure, which DFT may not use (18 atoms): 8 s on 4 vCPUs (Intel Xeon).", "r²SCAN+U+rVV10 single point (18 atoms, 18 k-points, spin-polarised): 32 s on 4 vCPUs (Intel Xeon).", "r²SCAN+U+rVV10 single point, 9 runs (spin-polarised, light settings): from 7 s (36 atoms, 12 k-points) to 16 s (18 atoms, 24 k-points) on 16 vCPUs, summing to 1.7 min.", "r²SCAN+U+rVV10 relaxation, 7 runs (spin-polarised): from 10 s (18 atoms, 90 k-points, 2 steps) to 62 s (36 atoms, 40 k-points, 2 steps) on 16 vCPUs, summing to 3.3 min.", "r²SCAN+U+rVV10 single point with band energies, 2 runs (18 atoms, 80 k-points, spin-polarised): 22 s (bands at 73 k-points) and 31 s (bands at 41 k-points) on 16 vCPUs.", "Together these used 97 vCPU-minutes."]}}